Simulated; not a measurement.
{"formula": "Li2FeBr4", "space_group": "Cmmm", "property": "lattice thermal conductivity", "of": {"temperature_K": 600}, "method": {"name": "the phonons' Boltzmann equation with three-phonon, four-phonon and isotope scattering but none by spins, and wave-like tunnelling between branches, on forces from r²SCAN+U", "program": "The DFT code, phono3py 4.13 and FourPhonon 1.3, with our own scripts for the force constants", "known_error": "In our tests near 300 K, some in PBEsol, crystals that were too anharmonic for this method or had imaginary modes came out at 0.3 to 4 times the measured value."}, "notes": ["The crystal is taken as perfectly ordered, and any mixing of its elements on one kind of site, as in a solid solution, would usually lower the conductivity, and greatly if their masses differ widely.", "The forces are those of the antiferromagnetic state that was calculated, at 0 K. Heat that the spins carry is left out, and so is their scattering of phonons. That scattering would lower the lattice's part, above all where the spins are disordered. In our test at 300 K, MnF₂, MnO and MnTe, and NiO and Fe₂O₃ with a U, came out at 0.7 to 1.4 times their measured conductivities, but Cr₂O₃ at 3.4 times.", "An element's sites are numbered in the order in which the structure lists them.", "Wavevectors q are in the reciprocal axes of the conventional cell.", "The remaining notes are on the crystal's structure and ground state.", "In our tests on five chlorides and bromides, the gap in r²SCAN with a U was up to 1.5 eV too narrow.", "r²SCAN+U can choose the wrong magnetic order, or give one to a crystal that really has none."], "caution": "Some of these results are doubtful; see the notes after them.", "values": {"conductivity_W_per_m_K": null}, "structure": {"cell": {"a": 7.832, "b": 10.814, "c": 3.877}, "sites": [["Li", "4e", 0.25, 0.25, 0], ["Fe", "2c", 0.5, 0, 0.5], ["Br", "4g", 0.2649, 0, 0], ["Br", "4j", 0, 0.2579, 0.5]], "relaxed_in": "r²SCAN+U (U = 2.5 eV on Fe)", "starting_structure": "a calculated one from the Materials Project"}, "ground_state": {"method": "r²SCAN+U", "program": "dft", "energy_above_hull_meV_per_atom": 2, "magnetic_order": "antiferromagnetic"}, "notes_on_the_results": {"notes": ["Those differ slightly, which adds to the error of any difference between the runs, and can by itself fail a check.", "The conductivity isn't settled, since in displacements as large as thermal motion's at 600 K the cubic forces are 38.6% of the harmonic ones, and we trust force constants of the lattice at rest only up to 30%. The fitted force constants give no imaginary phonon.", "Its phonons' widths are on average 43.5% of their frequencies, counting none as over 100%, where we trust this perturbation theory only up to 8%. Without four-phonon scattering, whose calculated rates are unsure once they are so high, the mean width would be 23.8%. The solution itself came to 0.50 W/(m K), as a mean over directions. That and the figures below may be far off, and count as no values. In our tests, crystals that were too anharmonic mostly came out at 0.4 to 0.9 times their measured conductivities, but CuI at 4 times. The force constants were fitted to the forces in 72 randomly displaced supercells, with Born charges found by perturbation theory with PBEsol+U, on the crystal as relaxed in that, with a U of 3.5 eV on Fe.", "By direction, the solution came to 0.38 W/(m K) along a, 0.46 along b and 0.67 along c.", "The heat capacity is 1.75 MJ/(m³ K). In displacements as large as classical thermal motion's, the cubic forces are 39% of the harmonic ones. The strongest bonds set that figure, which says little of a loosely held atom. Over all the modes, most of which carry little heat, the phonons' widths are on average 43.5% of their frequencies, and would be 23.8% without four-phonon scattering. Four-phonon collisions make 23% of the scattering of those that carry the heat.", "Half of the heat is carried by phonons below 39 cm⁻¹, and nine tenths below 101, in a spectrum that reaches 314. Half is carried by free paths of over 2.7 nm, in modes that hold 1.6% of the heat capacity. Half is carried by phonons that are faster than 1.8 km/s, and half by those that live longer than 1.5 ps. These medians follow whichever modes still carry the heat, so more scattering can raise them.", "By frequency, in steps of 20 cm⁻¹ from zero, the shares of the heat are 20, 31, 22, 11, 6 and 5%, with 5% above 120. By branch, counted from the lowest at each wavevector, the first 6 carry 21, 33, 26, 3, 2 and 1%, and the other 15 together 14%.", "These are the 8 modes with the largest shares of the heat on this mesh of 1,530 wavevectors, each with its number of equivalent wavevectors, its frequency, speed and lifetime, and their joint share: branch 2 at q = (1/9, 0, 0), ×2, 9 cm⁻¹, 2.0 km/s, 46 ps, 3.0%; branch 3 at q = (0, 0, 1/17), ×2, 18 cm⁻¹, 3.5 km/s, 11 ps, 2.5%; branch 2 at q = (1/9, 1/5, 1/17), ×8, 18 cm⁻¹, 2.0 km/s, 8.9 ps, 2.2%; branch 1 at q = (0, 1/5, 0), ×2, 12 cm⁻¹, 1.9 km/s, 23 ps, 1.9%; branch 1 at q = (1/9, 0, 1/17), ×4, 14 cm⁻¹, 1.9 km/s, 14 ps, 1.7%; branch 3 at q = (1/9, 1/5, 0), ×4, 25 cm⁻¹, 3.0 km/s, 4.9 ps, 1.6%; branch 3 at q = (1/9, 1/5, 1/17), ×8, 30 cm⁻¹, 3.0 km/s, 2.8 ps, 1.6%; branch 3 at q = (0, 1/5, 1/17), ×4, 27 cm⁻¹, 3.3 km/s, 3.7 ps, 1.4%. The modes nearest Γ also stand for the longer waves that the mesh misses, so their shares, and those of the lowest frequencies, depend on the mesh. The four-phonon rates are sampled at random, so the lifetime and share of a mode that is scattered mostly that way can be far off.", "It would be 21% higher without four-phonon scattering, the same with one isotope of each element, and the same by relaxation times, which treat every collision as resisting the flow. Tunnelling between modes gives 39% of it, or 0.20 W/(m K), which is left out of the shares of the heat above. Our own correction for the longest sound waves, which phono3py's mesh samples poorly, gives 6% of the conductivity. In grains of 100 nm, whose walls scatter every phonon, it is 0.48 W/(m K), or 96% as much. That includes 0.20 W/(m K) of tunnelling, which was calculated again with the walls' scattering added to the modes' widths. Of the heat in those grains, tunnelling aside, half is carried below 41 cm⁻¹ and nine tenths below 103, and the lowest three branches carry 78%. With tunnelling, the conductivity within such a grain is 0.35 W/(m K) along a, 0.44 along b and 0.65 along c. Tunnelling isn't calculated again for the mean values without four-phonon scattering and with one isotope of each element, but is held at 0.20 W/(m K).", "By the fitted force constants, the lowest optical mode at Γ is 70 cm⁻¹, with 100% of its kinetic energy on Br (56% on Br1 and 44% on Br2); and the lowest mode of the waves that double the cell, at q = (1/2, 1/2, 0), is 30 cm⁻¹, with 77% of its kinetic energy on Br (44% on Br1 and 33% on Br2) and 22% on Fe. Under 40 cm⁻¹ the fit can be off by tens of cm⁻¹, and can hide a weak instability. A mode can be low because its atoms are heavy, so these shares needn't show which atom is held most loosely.", "At 600 K its phonons are strongly damped. Heat then also shifts their frequencies, which is left out, and can change the value by a third or more.", "A separate calculation of its harmonic spectrum, by frozen waves, found no imaginary mode at its own wavevectors."]}, "run_times": {"this_property": ["Drawing of randomly displaced supercells: 1 s on 4 vCPUs (AMD EPYC).", "r²SCAN+U single point, 30 runs (spin-polarised): from 64 s (56 atoms, 4 k-points) to 5.3 min (70 atoms, 2×2×2 k-mesh) on 16 vCPUs (AMD EPYC), summing to 75 min.", "r²SCAN+U single point, 45 runs (spin-polarised): from 9.8 min (56 atoms, 4 k-points) to 33 min (70 atoms, 4 k-points) on 16 vCPUs (AMD EPYC), summing to 14 h.", "r²SCAN+U single point (70 atoms, 2×2×2 k-mesh, spin-polarised): 32 min on 32 vCPUs (AMD EPYC).", "r²SCAN+U single point, with its SCF unconverged (70 atoms, 2×2×2 k-mesh, spin-polarised): 13 min on 16 vCPUs (AMD EPYC).", "PBEsol+U single point, 5 runs (14 atoms, spin-polarised): from 7 s (16 k-points, light settings) to 19 s (120 k-points) on 4 vCPUs (AMD EPYC), summing to 55 s.", "PBEsol+U search for the lowest filling of the orbitals, 2 runs (14 atoms, 8 k-points, spin-polarised, light settings): 7 s to 1.7 min each on 4 vCPUs (AMD EPYC).", "PBEsol+U relaxation (14 atoms, 36 k-points, spin-polarised, 6 steps): 19 s on 4 vCPUs (AMD EPYC).", "PBEsol+U single point with band energies, 2 runs (14 atoms, 120 k-points, spin-polarised): 12 s (bands at 47 k-points) and 14 s (bands at 68 k-points) on 16 vCPUs (AMD EPYC).", "PBEsol+U DFPT permittivity and Born charges with their ground state (14 atoms, 48 k-points, further k-points of its own for the field's response, spin-polarised): 44 s on 16 vCPUs (AMD EPYC).", "phono3py and FourPhonon, phonon Boltzmann transport with three-phonon scattering and randomly sampled four-phonon processes, after a fit of force constants to given forces (7 atoms, 1,530 three-phonon q-points): 5.2 min on 16 vCPUs (AMD EPYC).", "Together these used 261 vCPU-hours."]}}